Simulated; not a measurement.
{"formula": "Cu2InBSe4", "space_group": "I-4", "property": "point defect", "of": {"defect": "B vacancy"}, "method": {"name": "HSE06 supercell at one k-point, with the atoms held where r²SCAN left them after a search in PBEsol, and corrected for its size", "program": "VASP 6.6.1, with our DFT code for the band gap and the permittivities, our DFT code for the step to the valence-band top, and pydefect 0.10.1 for the correction", "known_error": "This sort of defect wasn't checked systematically, but donors' levels deeper than 0.1 eV were 0.3 eV from measured ones on average, and anion vacancies' 0.5 eV. Any check of this hybrid's levels against measurement, here or in the notes, used r²SCAN's step from the supercell's highest filled level to the valence-band top. None was repeated with the hybrid's own step, which is used here. That step is calculated in our DFT code, and is taken to be the same in VASP."}, "notes": ["At a charge of −1 or above, the vacancy's holes can bond the anions around it in many ways. So further starting structures brought those anions together, or moved one towards the empty site. The most promising new structures, if any, were also relaxed in r²SCAN, and count where it finds them clearly lower. A still lower one isn't ruled out.", "Each charge's spin was chosen at a k-point that splits degenerate levels, and in PBEsol unless another came close there, so a higher one may be the true one.", "The remaining notes are on the crystal's structure and ground state.", "r²SCAN puts Cu's and Ag's filled d levels too high, so such a compound's gap is typically 0.6 to 1.1 eV too narrow, and can close."], "caution": "Some of these results are doubtful; see the notes after them.", "values": {"host_band_gap_eV": 1.72, "stable_charges": [0, -1, -2, -3], "transition_levels": [{"charges": "0/-1", "above_valence_band_eV": null, "below_conduction_band_eV": null}, {"charges": "-1/-2", "above_valence_band_eV": 0.82, "below_conduction_band_eV": 0.89}, {"charges": "-2/-3", "above_valence_band_eV": 1.19, "below_conduction_band_eV": 0.52}]}, "structure": {"cell": {"a": 5.515, "c": 10.827}, "sites": [["Cu", "2a", 0, 0, 0], ["Cu", "2c", 0, 0.5, 0.25], ["In", "2b", 0, 0, 0.5], ["B", "2d", 0, 0.5, 0.75], ["Se", "8g", 0.2059, 0.2615, 0.8579]], "relaxed_in": "r²SCAN", "starting_structure": "a calculated one from the Open Quantum Materials Database"}, "ground_state": {"method": "r²SCAN", "program": "our DFT code", "energy_above_hull_meV_per_atom": 51, "magnetic_order": "none"}, "notes_on_the_results": {"notes": ["Charges from +1 to −3 were calculated, in a supercell of 48 atoms whose images lie 10.3 Å apart. There, at one mean-value k-point, away from Γ, VASP relaxed 23 defect structures with PBEsol, and then, with r²SCAN, the best at each charge that the defect held. A relaxation stops, often at its first step in the second functional, once it is predicted to gain under 4 meV more in the first or 8 meV in the second, and that gain is counted. One that runs out of steps may have up to 50 meV left. The size correction (after Kumagai and Oba) uses a static permittivity of 11.8.", "VASP then ran HSE06 on four of the defect's structures and on the perfect cell, with the atoms held. Those are the states that were stable in r²SCAN or might become so, and the hybrid hasn't tested any other charge. The valence-band top is the perfect cell's highest level, moved by HSE06's own step from its k-point to the true top, and the gap of 1.7 eV is HSE06's by our DFT code. The step from the perfect cell's highest filled level to the valence-band top is 0.19 eV, by two HSE06 runs in our DFT code on r²SCAN's structures: the perfect supercell at its one k-point, and the crystal's own cell on a k-mesh. Having only one k-point shifts that level, usually downwards through the exact exchange, and counting the step from it cancels that error.", "A carrier is widely spread in the hybrid. In so small a cell its exchange with itself and the size correction then make its level too deep, so that isn't settled. In our tests such acceptors came out 0.15 to 0.35 eV deeper than measured.", "A hybrid can put a charge's structures and spins in another order than r²SCAN does, and tends to favour bonds between anions. So any other one that r²SCAN had relaxed was to be repeated too, if by r²SCAN's differences of energy it would come within 0.2 eV of being stable in HSE06, within 0.5 eV at a charge that HSE06 hadn't yet run, or within 0.8 eV where it has more such bonds than r²SCAN's choice. None came so near.", "As the Fermi level rises through the gap, the defect's charge goes from 0 to −1, then −2, then −3. (0/−1) isn't settled, and came out 0.32 eV above the valence-band top and 1.39 eV below the conduction-band bottom. (−1/−2) lies 0.82 eV above the valence-band top and 0.89 eV below the conduction-band bottom. (−2/−3) lies 1.19 eV above the valence-band top and 0.52 eV below the conduction-band bottom. No positive state was found to be stable in the gap.", "Counting from the valence-band top, the study from r²SCAN's energies, in the same gap, has (0/−1) not settled; (−1/−2) at 1.12 eV; (−2/−3) at 1.50 eV. Not all of that study's levels are settled.", "At a charge of −3, its 4 nearest Se (at first 2.09 Å away) move about 0.1 Å outwards. At a charge of −2, with one unpaired electron and 44% of the atoms' spin on two Se and two Cu, its 4 nearest Se (at first 2.09 Å away) move about 0.1 Å outwards. At a charge of −1, with two unpaired electrons, its 4 nearest Se (at first 2.09 Å away) move about 0.1 Å outwards. At a charge of 0, with one unpaired electron and 61% of the atoms' spin on three Se and four Cu, its 4 nearest Se (at first 2.09 Å away) move about 0.1 Å outwards.", "At a charge of 0 a carrier has a wide orbital, which in so small a cell gains up to 0.13 eV too much by exchange with itself, so it may be bound that much less."]}, "run_times": {"this_property": ["Our DFT code, r²SCAN single point (8 atoms, 4×4×4 k-mesh): 8 s on 4 vCPUs (AMD EPYC).", "Our DFT code, HSE06 single point with band energies (8 atoms, 5×5×5 k-mesh, bands at 2 k-points): 72 s on 16 vCPUs (AMD EPYC).", "Our DFT code, r²SCAN single point with band energies (8 atoms, 128 k-points, bands at 4 k-points): 11 s on 4 vCPUs (AMD EPYC).", "Our DFT code, r²SCAN DFPT Γ-point phonons, permittivity and Born charges with their ground state (8 atoms, 128 k-points, 432-point k-mesh for the density and further k-points of its own for the field's response): 2.2 min on 16 vCPUs (AMD EPYC).", "pydefect, finite-size charge corrections, 27 runs: 1 to 3 s each on 4 vCPUs (AMD EPYC), summing to 62 s.", "Our DFT code, HSE06 single point of the perfect supercell for the step to the valence-band top (48 atoms, 1 k-point): 36 s on 16 vCPUs (Intel Xeon).", "Our DFT code, HSE06 single point with band edges for the step to the valence-band top (8 atoms, 125 k-points): 37 s on 16 vCPUs (Intel Xeon).", "Its runs, timed or not, include those on the perfect crystal, and the semilocal search for the defect's structures."]}}